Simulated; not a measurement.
{"series": "Core levels of the products of the adsorption of the methylchlorosilanes on amorphous InGaZnO₄ with 6.9 OH per nm²", "what_changes": "the number of Cl", "about": "These values are gathered from the members' own records, and the series may have further members that aren't given here. A pair of members is compared in the methods that have both. The methods disagree on it if two put it in opposite orders, each by more than any stated margin, and it's otherwise too close to tell if one is within that margin. Signs are counted likewise. A percentage is null where the mean size is within the margin. Agreement between methods doesn't show that they're right.", "quantities": [{"quantity": "Si 2p3/2 binding energy from the clean face's vacuum level, in eV", "methods_and_checks": ["Plane-wave PAW DFT in VASP 6.6.1, as the difference of total energies with and without a core hole, corrected on a surface for the hole's periodic images. Each functional takes the same structure, which r²SCAN+rVV10 in our DFT code relaxed, mostly from a learned potential's proposal. Each element's binding energies are tied to one measured line, so the functionals' agreement on their size shows little, and it's their changes between members that test them. The runs have a frozen core, and on our test molecules r²SCAN's 2p shifts of Al, Si, P and S were on average 6 to 7% larger than all-electron PySCF's, by up to 0.6 eV, and some metals' were off by as large a share or more. A small shift whose initial- and final-state parts nearly cancel can be off by a larger one. A member with unlike atoms of an element gives the sort that its note names. Unless the quantity names an element, that atom can be of another element from one member to the next, as the one that binds comes first. Outside metals each face has its own zero, its vacuum level, so a change of binding energy between faces includes that of their potentials, and spectra wouldn't show it as it stands. Members can differ in their site and coverage, and their own records have the known errors."], "members": [{"member": "SiMe3Cl", "note": "2p3/2 of Si in C3H9Si, bonded to 3 C, and to O of the surface; its sort is unchecked against measurements", "r²SCAN": 106.14, "HSE06": 106.21, "PBEsol": 106.06}, {"member": "SiCl4", "note": "2p3/2 of Si in Cl3Si, bonded to 3 Cl, and to O of the surface; its sort is unchecked against measurements", "r²SCAN": 108.35, "HSE06": 108.46, "PBEsol": 108.05}], "agreement": {"margin": 0.1, "all methods": {"on_each_member's_sign": {"agree": 2, "disagree": 0}, "on_each_pair's_order": {"agree": 1, "disagree": 0}}, "HSE06 against r²SCAN": {"on_each_member's_sign": {"agree": 2, "disagree": 0}, "on_each_pair's_order": {"agree": 1, "disagree": 0}, "mean_difference": 0.09, "mean_absolute_difference_as_percent_of_the_mean_size": 0.1, "mean_absolute_difference_in_changes_between_members_as_percent_of_their_mean_size": 1.8}, "PBEsol against r²SCAN": {"on_each_member's_sign": {"agree": 2, "disagree": 0}, "on_each_pair's_order": {"agree": 1, "disagree": 0}, "mean_difference": -0.19, "mean_absolute_difference_as_percent_of_the_mean_size": 0.2, "mean_absolute_difference_in_changes_between_members_as_percent_of_their_mean_size": 10.0}}}, {"quantity": "shift of the named atom's line from the free molecule's, in eV", "methods_and_checks": ["Plane-wave PAW DFT in VASP 6.6.1, as the difference of total energies with and without a core hole, corrected on a surface for the hole's periodic images. Each functional takes the same structure, which r²SCAN+rVV10 in our DFT code relaxed, mostly from a learned potential's proposal. Each element's binding energies are tied to one measured line, so the functionals' agreement on their size shows little, and it's their changes between members that test them. The runs have a frozen core, and on our test molecules r²SCAN's 2p shifts of Al, Si, P and S were on average 6 to 7% larger than all-electron PySCF's, by up to 0.6 eV, and some metals' were off by as large a share or more. A small shift whose initial- and final-state parts nearly cancel can be off by a larger one. A member with unlike atoms of an element gives the sort that its note names. Unless the quantity names an element, that atom can be of another element from one member to the next, as the one that binds comes first. Outside metals each face has its own zero, its vacuum level, so a change of binding energy between faces includes that of their potentials, and spectra wouldn't show it as it stands. Members can differ in their site and coverage, and their own records have the known errors."], "members": [{"member": "SiMe3Cl", "note": "2p3/2 of Si in C3H9Si, bonded to 3 C, and to O of the surface; counted from free SiMe3Cl's Si bonded to 3 C and Cl; its sort is unchecked against measurements", "r²SCAN": -0.78, "HSE06": -0.74, "PBEsol": -0.84}, {"member": "SiCl4", "note": "2p3/2 of Si in Cl3Si, bonded to 3 Cl, and to O of the surface; counted from free SiCl4's Si bonded to 4 Cl; its sort is unchecked against measurements", "r²SCAN": -1.85, "HSE06": -1.82, "PBEsol": -1.94}], "agreement": {"margin": 0.1, "all methods": {"on_each_member's_sign": {"agree": 2, "disagree": 0}, "on_each_pair's_order": {"agree": 1, "disagree": 0}}, "HSE06 against r²SCAN": {"on_each_member's_sign": {"agree": 2, "disagree": 0}, "on_each_pair's_order": {"agree": 1, "disagree": 0}, "mean_difference": 0.035, "mean_absolute_difference_as_percent_of_the_mean_size": 2.7, "mean_absolute_difference_in_changes_between_members_as_percent_of_their_mean_size": 0.9}, "PBEsol against r²SCAN": {"on_each_member's_sign": {"agree": 2, "disagree": 0}, "on_each_pair's_order": {"agree": 1, "disagree": 0}, "mean_difference": -0.075, "mean_absolute_difference_as_percent_of_the_mean_size": 5.7, "mean_absolute_difference_in_changes_between_members_as_percent_of_their_mean_size": 2.8}}}, {"quantity": "Cl 2p3/2 binding energy from the clean face's vacuum level, in eV", "methods_and_checks": ["Plane-wave PAW DFT in VASP 6.6.1, as the difference of total energies with and without a core hole, corrected on a surface for the hole's periodic images. Each functional takes the same structure, which r²SCAN+rVV10 in our DFT code relaxed, mostly from a learned potential's proposal. Each element's binding energies are tied to one measured line, so the functionals' agreement on their size shows little, and it's their changes between members that test them. The runs have a frozen core, and on our test molecules r²SCAN's 2p shifts of Al, Si, P and S were on average 6 to 7% larger than all-electron PySCF's, by up to 0.6 eV, and some metals' were off by as large a share or more. A small shift whose initial- and final-state parts nearly cancel can be off by a larger one. A member with unlike atoms of an element gives the sort that its note names. Unless the quantity names an element, that atom can be of another element from one member to the next, as the one that binds comes first. Outside metals each face has its own zero, its vacuum level, so a change of binding energy between faces includes that of their potentials, and spectra wouldn't show it as it stands. Members can differ in their site and coverage, and their own records have the known errors."], "members": [{"member": "SiMe3Cl", "note": "2p3/2 of Cl, bonded to In of the surface; its sort is unchecked against measurements", "r²SCAN": 203.58, "HSE06": 203.61, "PBEsol": 203.54}, {"member": "SiCl4", "note": "2p3/2 of Cl, bonded to Ga of the surface; its sort is unchecked against measurements", "r²SCAN": 203.04, "HSE06": 203.04, "PBEsol": 203.06}], "agreement": {"margin": 0.1, "all methods": {"on_each_member's_sign": {"agree": 2, "disagree": 0}, "on_each_pair's_order": {"agree": 1, "disagree": 0}}, "HSE06 against r²SCAN": {"on_each_member's_sign": {"agree": 2, "disagree": 0}, "on_each_pair's_order": {"agree": 1, "disagree": 0}, "mean_difference": 0.015, "mean_absolute_difference_as_percent_of_the_mean_size": 0.0, "mean_absolute_difference_in_changes_between_members_as_percent_of_their_mean_size": 5.6}, "PBEsol against r²SCAN": {"on_each_member's_sign": {"agree": 2, "disagree": 0}, "on_each_pair's_order": {"agree": 1, "disagree": 0}, "mean_difference": -0.01, "mean_absolute_difference_as_percent_of_the_mean_size": 0.0, "mean_absolute_difference_in_changes_between_members_as_percent_of_their_mean_size": 11.1}}}, {"quantity": "shift from the substrate's own line, of a surface atom that the species has changed, in eV", "methods_and_checks": ["Plane-wave PAW DFT in VASP 6.6.1, as the difference of total energies with and without a core hole, corrected on a surface for the hole's periodic images. Each functional takes the same structure, which r²SCAN+rVV10 in our DFT code relaxed, mostly from a learned potential's proposal. Each element's binding energies are tied to one measured line, so the functionals' agreement on their size shows little, and it's their changes between members that test them. The runs have a frozen core, and on our test molecules r²SCAN's 2p shifts of Al, Si, P and S were on average 6 to 7% larger than all-electron PySCF's, by up to 0.6 eV, and some metals' were off by as large a share or more. A small shift whose initial- and final-state parts nearly cancel can be off by a larger one. A member with unlike atoms of an element gives the sort that its note names. Unless the quantity names an element, that atom can be of another element from one member to the next, as the one that binds comes first. Outside metals each face has its own zero, its vacuum level, so a change of binding energy between faces includes that of their potentials, and spectra wouldn't show it as it stands. Members can differ in their site and coverage, and their own records have the known errors."], "members": [{"member": "SiMe3Cl", "note": "3d5/2 of surface In bonded to 4 O, and to Cl of the species; its sort is unchecked against measurements", "r²SCAN": 0.73, "HSE06": 0.75, "PBEsol": 0.72}, {"member": "SiCl4", "note": "1s of surface O bonded to Ga, and to Si of the species; its sort is unchecked against measurements", "r²SCAN": 1.75, "HSE06": 1.77, "PBEsol": 1.62}], "agreement": {"margin": 0.1, "all methods": {"on_each_member's_sign": {"agree": 2, "disagree": 0}, "on_each_pair's_order": {"agree": 1, "disagree": 0}}, "HSE06 against r²SCAN": {"on_each_member's_sign": {"agree": 2, "disagree": 0}, "on_each_pair's_order": {"agree": 1, "disagree": 0}, "mean_difference": 0.02, "mean_absolute_difference_as_percent_of_the_mean_size": 1.6, "mean_absolute_difference_in_changes_between_members_as_percent_of_their_mean_size": 0.0}, "PBEsol against r²SCAN": {"on_each_member's_sign": {"agree": 2, "disagree": 0}, "on_each_pair's_order": {"agree": 1, "disagree": 0}, "mean_difference": -0.07, "mean_absolute_difference_as_percent_of_the_mean_size": 5.6, "mean_absolute_difference_in_changes_between_members_as_percent_of_their_mean_size": 11.8}}}]}